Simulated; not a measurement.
{"formula": "Sr2SnS3F2", "space_group": "Pnma", "property": "relaxed structure and ground state", "method": {"name": "vdW-DF3-opt2", "program": "VASP 6.6.1", "in_general": "The crystal is relaxed with density functional theory in VASP, a plane-wave PAW code, using vdW-DF3-opt2, a nonlocal van der Waals functional, with spin. DFT starts from a learned potential's guess (PET-MAD or PET-OMat) where that lies near the starting structure, and from the starting structure too where the guess goes far. A few collinear magnetic orders are tried wherever a moment survives, and the relaxation keeps the starting symmetry unless such an order lowers it. All this is at 0 K, for perfectly ordered crystals, without zero-point energy, spin–orbit coupling or a Hubbard U. VASP gives the energies, forces and stresses, and our own optimiser moves the atoms and the cell, with the stress corrected for the finite cutoff."}, "structure": {"cell": {"a": 5.921, "b": 18.905, "c": 5.905}, "sites": [["Sr", "8d", 0.2465, 0.0739, -0.0029], ["Sn", "4c", 0.3447, 0.25, 0.5692], ["S", "4c", 0.2586, 0.25, -0.0166], ["S", "8d", 0.2575, 0.6315, -0.0123], ["F", "8d", 0.0008, 0.4996, 0.2527]], "relaxed_in": "vdW-DF3-opt2", "starting_structure": "a measured one from the Crystallography Open Database", "before_relaxation": {"space_group": "Pnma", "cell": {"a": 5.936, "b": 18.842, "c": 5.949}, "sites": [["Sr", "8d", 0.247, 0.0736, 0.002], ["Sn", "4c", 0.335, 0.25, 0.553], ["S", "4c", 0.245, 0.25, 0.001], ["S", "8d", 0.246, 0.6338, 0.006], ["F", "8d", 0.027, 0.503, 0.232]]}}, "values": {"volume_Å3_per_atom": 20.66, "density_g_per_cm3": 4.3, "formation_energy_eV_per_atom": -2.32, "band_gap_eV": 1.91, "least_direct_gap_eV": 1.91, "magnetic_order": "none"}, "measured": ["Measured at an unlisted temperature: a = 5.936 Å, b = 18.842 Å and c = 5.949 Å (Inorganic Chemistry 45, 917, 2006; COD 4343867). The relaxed volume is 0.7% smaller. In the measured cell, the relaxed fractional coordinates put every atom within 0.21 Å of its measured place."], "notes_on_the_results": {"notes": ["Relaxed Sr₂SnS₃F₂: space group Pnma, 32 atoms in the primitive cell, 20.66 Å³ per atom, 4.30 g/cm³", "Neighbours: Sr has 4 F (2 at 2.51, 1 at 2.52 and 1 at 2.53 Å) and 5 S at 3.10 to 3.33 Å [1 more S at 3.88 Å]. Sn has 4 S (2 at 2.37, 1 at 2.47 and 1 at 2.50 Å) [SnS₄, with angles of 98, 103, 109 and 142°]. S1 has 2 Sn at 2.47 and 2.50 Å (95° apart) and 2 Sr at 3.33 Å. S2 has 1 Sn at 2.37 Å and 4 Sr at 3.10 to 3.20 Å. F has 4 Sr (2 at 2.51, 1 at 2.52 and 1 at 2.53 Å). The shortest Sn–Sn distance is 3.65 Å.", "DFT ends in this structure both from the starting structure and from a learned potential's guess.", "Formation energy: −2.320 eV per atom, from fcc Sr (space group Fm-3m), white Sn (space group I4_1/amd; vdW-DF3-opt2 puts this form 13 meV per atom lower than grey Sn), orthorhombic S₈ (space group Fddd) and F₂ molecules.", "Magnetism: no moments survive from a start with parallel spins.", "Band gap (vdW-DF3-opt2): 1.91 eV, direct, at Γ."]}, "run_times": {"this_calculation": ["The learned potential PET-MAD, first guess at the structure, which DFT may not use (32 atoms): 13 s on 4 vCPUs (Intel Xeon).", "VASP, vdW-DF3-opt2 single point, 3 runs (32 atoms): from 3.0 min (9 k-points, spin-polarised, light settings) to 6.5 min (32 k-points) on 32 vCPUs, summing to 13 min.", "The learned potential PET-OMat, finite-difference Hessian to precondition DFT's relaxation, 2 runs (32 atoms): 12 s each on 4 vCPUs.", "VASP, vdW-DF3-opt2 relaxation, 2 runs (32 atoms, 9 k-points): 6.2 min (4 steps) and 16 min (10 steps) on 32 vCPUs.", "VASP, vdW-DF3-opt2 single point with band energies (32 atoms, 16 k-points, bands at 52 k-points): 15 min on 32 vCPUs (Intel Xeon).", "Together these used 27 vCPU-hours."]}}